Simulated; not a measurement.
{"formula": "Cd3BeS4", "space_group": "I-42m", "property": "barrier to an ion's migration", "of": {"ion": "Be", "charge": 2, "mechanism": "interstitial", "path": "the easiest that leads in all three directions"}, "method": {"name": "r²SCAN in a supercell, on paths from nudged elastic bands in the learned potential PET-MAD", "program": "The DFT code, with UPET 0.3.1 and ASE 3.30 for the paths", "known_error": "For insulators' own interstitials we have compared only four barriers with measurements, and plain r²SCAN was 0.2 to 0.4 eV too low for F in three fluorites, and 0.06 for Ag in AgBr; the highest of those barriers is about 1.0 eV."}, "notes": ["The barrier is the least energy, above the lowest form of one isolated interstitial, at which the hops that were found join into one network in three directions. The energy to make the interstitial, its binding to other defects, and zero-point motion are left out.", "The potential's own figures, the hops' lengths and the size corrections come from structures that the learned potential PET-MAD relaxed and DFT didn't. The potential was trained on r²SCAN, and has no notion of charge.", "Each energy has its own size correction, for the strain between the defect and its periodic copies, which the potential finds in a cell of 320 atoms.", "The search follows a limited number of forms and hops, and can miss a lower path.", "Fixed settings of the search for hops, unless a run says otherwise: BFGS relaxes the defect's forms to 0.015 eV/Å or for 150 steps, whichever comes first. Each hop is first relaxed halfway along, in up to 5 of the roomiest ways past the atoms in between. Only hops that may bear on a barrier, and a few more, get a band, by one of those ways. Another way gets one only if its middle lies below that band's top, so a lower way can be missed. A band starts with 5 to 9 images between its ends, and has springs of 1 eV/Å² and the improved tangent. FIRE moves it to 0.3 eV/Å or for 25 steps, and then, with its top image climbing and looser limits for the others, to 0.04 eV/Å or for 80 steps. A band that passes a resting place is split there. A top image that hasn't settled is then moved on its own, by BFGS. A hop is given up if its ends relax to other places, if over 0.12 eV/Å is left on its top image, or if an atom jumps over 2.2 Å between images. In a larger cell BFGS relaxes each form and saddle to 0.01 eV/Å or for 110 steps, with a saddle kept from moving along its unstable mode, or along its band if none is found. It counts as lost there if its fastest atom's distance to one of its 4 nearest neighbours changes by over 0.3 Å. Any band still running 120 minutes into the search is stopped, and so is any relaxation at 180 minutes.", "Fixed settings of the denser bands in PET-MAD: up to 12 hops that still have no saddle, and may decide the easiest path or the barrier that was asked for, get such bands from two starts, and keep the lower. Those have 7 to 35 images between their ends, whatever number the run has set, and springs of 5 eV/Å². FIRE moves them whole for up to 250 steps, and only then do their top images climb, by BFGS. They are given up 220 minutes into the search, and in this potential the search's other two limits on time are 180 minutes longer than usual.", "Fixed settings of DFT's correction of a hop: it takes up to 10 quasi-Newton steps, which start from the potential's force constants and move no atom over 0.2 Å. They end once the next is predicted to change the energy by under 0.02 eV, or 0.06 after the last that is allowed, and that change is added. A saddle whose first forces reach 0.15 eV/Å (rms) is also tested by a step off it, if any step is left.", "The remaining notes are on the crystal's structure and ground state.", "The gap in r²SCAN is typically 20 to 30% too narrow, by our tests."], "values": {"barrier_in_all_three_directions_eV": 1.65, "hops_calculated_in_DFT": [{"between": "form A and form B", "atoms_move_in_step": false, "atoms_move_by_Å": [2.81, 2.31], "saddle_above_the_lowest_form_eV": 1.35}, {"between": "form A and form B", "length_Å": 4.14, "saddle_above_the_lowest_form_eV": 1.65}], "neighbours_of_the_moving_ion": {"at_the_limiting_saddle": "2 S at 1.90 to 1.95 Å and 1 Cd at 2.72 Å", "nearest_other_atom_there": "Cd at 3.19 Å", "nearest_S_there_had_they_not_moved": "1.99 to 2.22 Å"}, "size_correction_in_the_barrier_eV": 0.04, "by_the_learned_potential_alone": {"barrier_in_all_three_directions_eV": 1.7, "energies_along_the_limiting_hop_without_size_correction_eV": [0.0, 0.38, 1.03, 1.52, 1.13, 1.0, 1.11, 1.2, 1.66, 1.03, 0.41], "limiting_hop_bows_by_Å": 1.2}}, "structure": {"cell": {"a": 5.634, "c": 11.119}, "sites": [["Cd", "2a", 0, 0, 0], ["Cd", "4d", 0, 0.5, 0.25], ["Be", "2b", 0, 0, 0.5], ["S", "8i", 0.2186, 0.2186, 0.3887]], "relaxed_in": "r²SCAN", "starting_structure": "a calculated one from the Alexandria database"}, "ground_state": {"method": "r²SCAN", "program": "dft", "energy_above_hull_meV_per_atom": 32, "magnetic_order": "none"}, "notes_on_the_results": {"notes": ["The supercell has 64 atoms and repeats every 11.3 Å, with the crystal's lattice held. The interstitial is made by adding Be²⁺, against a uniform background charge, so no polaron goes with it.", "As the potential relaxes it, without DFT, the interstitial can rest in several forms. Form A is at (0.00, 0.50, 0.50), with 4 S at 2.17 Å, 4 Cd at 3.05 to 3.09 Å and 2 Be at 2.80 Å. Form B, which is 0.35 eV higher, is at (0.06, 0.06, 0.70), with 3 S at 2.01 to 2.05 Å, 3 Cd at 2.83 to 3.31 Å and 1 Be at 2.50 Å.", "In the potential, and before any correction for the cell's size, the limiting hop has a resting place on the way, 0.66 eV below the saddle.", "On the potential's interstitial and saddle, r²SCAN found forces of 0.09 eV/Å (rms). Relaxing them in r²SCAN moved atoms by up to 0.07 Å. That took 1 step for the interstitial and 1 step for the saddle.", "Of 15 candidate hops, the potential has a finished band for 13. The search dropped 1 of the 15 beforehand, for lying over about 5 eV halfway or for sliding to another resting place. With no correction for the cell's size, it has the limiting hop's top at 1.66 eV. The lowest hops that this calculation left to the potential are one from form B to form B, of 0.97 Å along ⟨110⟩, with its top at 0.70 eV; one from form A to form A, in which 2 atoms move together, by 2.81 and 2.81 Å, at 1.38 eV; one from form A to form A, in which 2 atoms move together, by 2.82 and 2.81 Å, at 1.38 eV. Those with no finished band include one from form B to form B, of 3.68 Å, whose roughly relaxed middle lies at 2.39 eV.", "The easiest path, which crosses the crystal in the ab plane, takes 1.28 eV, by a calculation that rests partly on structures which only the potential relaxed.", "In the supercell the potential has 1.38 eV for the saddle that limits its own easiest path, and on the same structures, with no atom moved, a second potential, PET-OMat, has 1.20 eV."]}, "run_times": {"this_property": ["The learned potential PET-MAD, relaxations and nudged elastic bands for an interstitial's hops, then single points of the smaller cell in PET-OMat (65 atoms, at least 13 paths, minima and saddles relaxed again with 321 atoms): 2.3 h on 16 vCPUs (AMD EPYC).", "The learned potential PET-MAD, finite-difference Hessian to precondition DFT's steps, 3 runs (65 atoms): 69 to 71 s each on 4 vCPUs (AMD EPYC), summing to 3.5 min.", "r²SCAN single point, 6 runs (65 atoms, 1 k-point, charged cell): 23 to 38 s each on 4 vCPUs, summing to 2.8 min.", "Together these used 38 vCPU-hours."]}}